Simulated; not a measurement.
{"formula": "AgNiNpO6", "space_group": "P-31c", "property": "relaxed structure and formation energy", "method": {"name": "r²SCAN+U (U = 2.4 eV on Ni)", "program": "dft", "known_error": "On oxides and halides with a U in our tests, it missed measured formation enthalpies by 0.03 eV per atom and volumes by 1% on average."}, "notes": ["A learned potential took the relaxation's first steps, and DFT finished it. No distortion of lower symmetry was looked for, except any that an order of spins or orbitals brings, so the crystal may be unstable against one.", "The values with spin–orbit coupling rest on a further run, with no atom moved and the spins started along c. All the others leave it out. With Pa to Cm we haven't tested the coupling's effect on the formation energy against measurement, and it can differ much between functionals and between programs.", "The hull is built from a list of measured and predicted phases of these elements, in the same method. Most of those were relaxed by a learned potential and then loosely by DFT, which in a few left the potential's cell as it was.", "The energies of the metals with a U, and of O₂, F₂ and Cl₂, each have a shift that is fitted to measured formation enthalpies.", "The formation energy is relative to fcc Ag, Ni's fitted energy, α-Np and O₂'s fitted energy.", "Our list of phases has no other structure of this formula, so none was compared.", "Neptunium has no stable isotope, so this crystal is radioactive.", "r²SCAN+U can choose the wrong magnetic order, or give one to a crystal that really has none."], "caution": "Some of these results are doubtful; see the notes after them.", "values": {"formation_energy_eV_per_atom": -1.577, "energy_above_hull_meV_per_atom": 136, "band_gap_eV": 0.0, "states_at_fermi_level_per_eV_per_atom": 0.3, "unenhanced_sommerfeld_coefficient_mJ_per_K2_per_mol_of_atoms": 0.7, "density_g_per_cm3": 7.56, "volume_Å3_per_atom": 12.19, "magnetic_order": "ferrimagnetic", "kind_of_order_is_decided_in_this_method": true, "net_moment_μB_per_formula_unit": 0.12, "formation_energy_with_spin_orbit_eV_per_atom": -1.628, "band_gap_with_spin_orbit_eV": 0.0, "states_at_fermi_level_with_spin_orbit_per_eV_per_atom": 0.37, "dimensions_of_bonding": 3, "is_polar": false, "nearest_neighbours_Å": {"Ni–O": 1.99, "Np–O": 2.01, "Ag–O": 2.22}, "neighbours": {"Ag": "6 O at 2.22 Å [AgO₆ octahedron]", "Ni": "6 O at 1.99 Å [NiO₆ octahedron, angles 83 to 95°]", "Np": "6 O at 2.01 Å [NpO₆ octahedron, angles 82 to 95°]", "O": "1 Ni at 1.99 Å, 1 Np at 2.01 Å and 1 Ag at 2.22 Å"}, "shortest_distances_of_other_pairs_Å": {"Ni–Np": 3.02, "Ag–Ni": 3.81, "Ag–Np": 3.81}, "lowest_mixture_of_other_formulas": [{"formula": "NiNp3O10", "space_group": "P-1", "share_of_atoms": 0.518, "formation_energy_eV_per_atom": -2.837, "structure_is_by_analogy": true}, {"formula": "AgNiO2", "space_group": "P6_3/mmc", "share_of_atoms": 0.296, "formation_energy_eV_per_atom": -0.76, "structure_is_from": "the Materials Project"}, {"formula": "O2", "share_of_atoms": 0.111}, {"formula": "AgO", "space_group": "P2_1/c", "share_of_atoms": 0.074, "formation_energy_eV_per_atom": -0.23, "structure_is_from": "the Materials Project"}], "energy_above_that_mixture_meV_per_atom": 136}, "structure": {"cell": {"a": 5.226, "c": 9.273}, "sites": [["Ag", "2b", 0, 0, 0], ["Ni", "2c", "1/3", "2/3", 0.25], ["Np", "2d", "2/3", "1/3", 0.25], ["O", "12i", -0.0025, 0.3484, 0.6362]], "relaxed_in": "r²SCAN+U (U = 2.4 eV on Ni)", "before_relaxation": {"source": "a calculated one from the Alexandria database", "space_group": "P-31c", "cell": {"a": 5.304, "c": 9.352}, "sites": [["Ag", "2b", 0, 0, 0], ["Ni", "2c", "1/3", "2/3", 0.25], ["Np", "2d", "2/3", "1/3", 0.25], ["O", "12i", 0.0054, 0.3532, 0.6353]]}}, "notes_on_the_results": {"notes": ["The states at the Fermi level are averaged over about 0.1 eV. Its bands overlap so little that this average may be what gives it most of them, so they and the Sommerfeld coefficient are only rough.", "Through its 6 O, Ag shares corners with 6 Ni and 6 Np. Through its 6 O, Ni shares edges with 3 Np, and corners with 6 Ag. Through its 6 O, Np shares edges with 3 Ni, and corners with 6 Ag.", "Occupations of the d shells' natural orbitals, out of 1 for each spin, with U = 2.4 eV on Ni: Ni, majority 0.99, 0.98 × 2, 0.93 × 2 and minority 0.99 × 3, 0.21 × 2.", "The electrons with a U may settle in several states, and this is the lowest that a search found in this cell.", "It has no gap, as the valence and conduction bands overlap, by at least 0.17 eV.", "With spin–orbit coupling it has no gap, as the valence and conduction bands, of both spins together, overlap by at least 0.26 eV. Without it there is none, as they overlap by at least 0.14 eV. The two overlaps come from different k-points, so a change in them needn't all be the coupling's.", "The crystal comes out as a metal with its U, which suits insulators: a U favours moments, and an order of charges or orbitals that would open a gap can be missed."]}, "run_times": {"relaxation_and_ground_state": ["The learned potential PET-OMat, first guess at the structure, which DFT may not use (18 atoms): 14 s on 4 vCPUs (AMD EPYC).", "r²SCAN+U single point, 8 runs (18 atoms): from 25 s (32 k-points, spin-polarised, light settings) to 93 s (150 k-points, spin-polarised, light settings) on 4 vCPUs (Intel Xeon), summing to 7.5 min.", "r²SCAN+U single point, 9 runs (spin-polarised): from 16 s (18 atoms, 192 k-points, light settings) to 3.1 min (36 atoms, 90 k-points) on 16 vCPUs (Intel Xeon), summing to 11 min.", "r²SCAN+U search for the lowest filling of the orbitals, 2 runs (18 atoms, 18 k-points, spin-polarised, light settings): 23 s to 4.1 min each on 4 vCPUs (Intel Xeon).", "r²SCAN+U relaxation, 3 runs: from 71 s (18 atoms, 196 k-points, 8 steps) to 11 min (36 atoms, 90 k-points, spin-polarised, 9 steps) on 16 vCPUs (Intel Xeon), summing to 14 min.", "r²SCAN+U single point with band energies, 3 runs (18 atoms, 600 k-points, spin-polarised): from 78 s (bands at 15 k-points) to 2.2 min (bands at 442 k-points) on 16 vCPUs (Intel Xeon), summing to 5.4 min.", "r²SCAN+U single point with density of states (18 atoms, 144 k-points, 1,152-point k-mesh for the density of states, spin-polarised): 59 s on 16 vCPUs (Intel Xeon).", "r²SCAN+U+SOC single point with density of states (18 atoms, 144 k-points, 1,152-point k-mesh for the density of states): 5.6 min on 16 vCPUs (Intel Xeon).", "r²SCAN+U+SOC single point with band energies (18 atoms, 144 k-points, bands at 17 k-points): 3.6 min on 16 vCPUs (Intel Xeon).", "Together these used 12 vCPU-hours."]}}